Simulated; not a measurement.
{"what": "The least recoil energy that knocks Cl off a surface, as in sputtering and in the ion step of plasma atomic layer etching", "surface": "GaN(0001), with three Cl for every four top Ga atoms", "kick": "It's given to the Cl atom, along the outward normal.", "series": "Other records change the material, its ending, the modifier, its coverage, the kicked atoms or the angle.", "method": "Born–Oppenheimer molecular dynamics in plane-wave PAW DFT, with r²SCAN in VASP, a cutoff of 400 eV and no dipole correction. It has Γ alone, Gaussian smearing of 0.08 eV, whose free energy it follows, and the PAW files Cl, Ga_d, H and N.", "search": "The kicked atoms are given one common velocity, and the rest start still, at 0 K. Velocity Verlet moves them on VASP's forces, with no thermostat and a time step that keeps each move under about 0.1 Å. As bonds stretch, the electrons are solved again from spin-polarised starts, and a lower state is taken. A trial near the threshold then goes back to about where that state became the lower. The energy that it still gains is added to the outward motion of the kicked atoms and their ligands. A trial ends once the leading atom has turned back, or has come clear, with whatever it carries, by 2.5 Å more than the covalent radii's sum and at least 4 Å, or by 0.8 Å less once it's over the whole slab and pulled by under 0.2 eV/Å. One that does neither in 1.6 ps or 700 steps, or that nears the slab's next image, counts as not leaving. One that is clear counts as leaving if it has energy to spare. That is its kinetic energy along the normal, less the binding that remains and the numerical drift of the total energy, of which a hot molecule, or one with atoms that weren't kicked, is charged only its rise's share. The binding comes from the slab and the fragment calculated apart, each neutral and as it stands. Kicks are tried until one that takes it off and one that doesn't lie within 6%. That assumes that a stronger kick never does less, which can fail where the atom runs into others or can take them with it. Where that seemed likely, a weaker kick was tried too.", "limits": "This is one site and one direction, and counts only the first flight. What leaves is taken to be neutral, and the electrons stay in their lowest state that was found. Their total spin is free to change, which a real flight may be too quick for, and would then cost more. There are no vibrations, which would spread the threshold, and no spin–orbit coupling, which would lower it for a heavy open-shell atom. It isn't the ion energy at which sputtering begins, since an ion passes on only part of its energy, and that has to be turned outwards.", "check_against_measurements": "Three thresholds in r²SCAN were checked against electron-beam damage. A threshold's largest part is the energy to free an atom, which was checked by 24 elements' cohesive energies, without zero-point or spin–orbit terms. In r²SCAN those are a mean of 0.36 eV (6%) off, and the differences between elements 0.51 eV (25%), of which 94% have the right sign. The three thresholds meet the marks that were set beforehand, and those differences miss theirs, of 20%. Neither check has a surface of this sort, so it's unchecked.", "slab": "Ga₄₈Cl₉H₉N₄₈, over 105 Å². The slab was cut from the bulk crystal, with 4 bilayers, and H on three in four of the back's N atoms, which fills its bands. The lowest 2 bilayers and those H are held. The best arrangements from annealing with the learned potential PET-MAD-S were at most 0.01 eV lower in DFT. The slab is undoped, so the field of the crystal's spontaneous polarisation isn't screened by carriers. In the pattern that was calculated for this cell, two Cl in three lean into uneven bridges. Its lattice is r²SCAN+rVV10's, from our DFT code. Its free atoms were relaxed in r²SCAN in VASP, to a largest force of 0.04 eV/Å.", "threshold_in_r²SCAN": {"eV": 4.66, "between_eV": [4.438, 4.682], "found": "where the spare energy vanishes, by interpolation", "the_Cl_leaves_just_above_it_as": "Cl", "ratio_to_the_frozen_removal_energy": 1.07}, "doubts": ["Some of these results are doubtful; see the notes after them."], "the_kicked_atoms": {"about": "In r²SCAN, before the kick. Bonds are judged by distance, up to 1.25 times the covalent radii's sum, but none is counted between a compound's cations, and only one for an H on a non-metal. Bader's charges scatter by about 0.1 e between like atoms.", "kicked_mass_Da": 35.5, "depth_of_the_Cl_under_the_highest_atom_Å": 0.24, "bonds_to_the_rest_Å": {"Cl–Ga": [2.29, 2.67]}, "Bader_charges_e": {"the_kicked_Cl": -0.59, "mean_of_the_atoms_that_hold_it": {"Ga": 1.62}}, "the_slab's_gap_on_these_k_points_eV": 2.65}, "frozen_removal_energy": {"about": "The energy to take the kicked atoms far away with every atom frozen, theirs and the slab's, as single points on the r²SCAN structure. The slab and the free atoms are each neutral, and each the lowest that a few starting spins led to. The other methods start from r²SCAN's electronic states, and only rVV10 has long-range dispersion. Nothing relaxes, so it's more than a desorption energy.", "eV": {"r²SCAN": 4.36, "r²SCAN+rVV10": 4.54, "PBEsol": 4.45, "RPBE": 3.7, "HSE06": 4.32}, "the_methods": "agree that it costs energy", "spread_eV": 0.84, "spread_%_of_r²SCAN's": 19.3, "moments_in_r²SCAN_μB": {"free Cl": 1, "the slab that is left": 1.0}}, "trials_in_r²SCAN": [{"kick_eV": 4.438, "outcome": "Cl comes clear, but would fall back", "after_fs": 109, "steps_calculated": 43, "highest_rise_Å": 3.16, "kinetic_energy_along_the_normal_eV": 0.62, "binding_that_remains_eV": 0.82, "spare_eV": -0.25, "gained_by_changes_of_spin_state_eV": 0.01, "drift_of_the_total_energy_%_of_the_kick": 1.1}, {"kick_eV": 4.682, "outcome": "Cl leaves", "after_fs": 102, "steps_calculated": 41, "highest_rise_Å": 3.21, "kinetic_energy_along_the_normal_eV": 0.85, "binding_that_remains_eV": 0.79, "spare_eV": 0.02, "gained_by_changes_of_spin_state_eV": 0.01, "drift_of_the_total_energy_%_of_the_kick": 1.0}, {"kick_eV": 4.939, "outcome": "Cl leaves", "after_fs": 97, "steps_calculated": 40, "highest_rise_Å": 3.29, "kinetic_energy_along_the_normal_eV": 1.09, "binding_that_remains_eV": 0.76, "spare_eV": 0.29, "gained_by_changes_of_spin_state_eV": 0.01, "drift_of_the_total_energy_%_of_the_kick": 0.9}, {"kick_eV": 6.403, "outcome": "Cl leaves", "after_fs": 71, "steps_calculated": 36, "highest_rise_Å": 3.2, "kinetic_energy_along_the_normal_eV": 2.59, "binding_that_remains_eV": 0.76, "spare_eV": 1.76, "gained_by_changes_of_spin_state_eV": 0.03, "drift_of_the_total_energy_%_of_the_kick": 1.0}], "the_slowest_flight_that_left": {"about": "In r²SCAN, after the kick of 4.682 eV. The rise, the kinetic energy and the pull are along the normal, for the centre of mass of the kicked atoms with any ligands that hung on them, less any that have broken away. Their moment is that within the PAW spheres, which hold only part of it.", "columns": ["fs", "rise_Å", "kinetic_energy_eV", "the_cell's_potential_energy_eV", "pull_back_eV_per_Å", "moment_μB"], "rows": [[10.36, 0.51, 3.97, 0.7, 2.12, 0.0], [22.76, 1.04, 2.86, 1.75, 1.91, 0.0], [37.51, 1.57, 1.99, 2.6, 1.38, 0.0], [54.27, 2.08, 1.41, 3.12, 0.94, 0.0], [71.11, 2.51, 1.1, 3.38, 0.54, 0.26], [93.56, 3.03, 0.89, 3.54, 0.26, 0.33]], "hardest_pull_eV_per_Å": 2.17, "at_a_rise_of_Å": 0.6, "as_Cl_comes_clear": {"angle_from_the_normal_deg": 9, "kinetic_energy_of_its_sideways_motion_eV": 0.02, "kinetic_energy_of_the_slab_eV": 0.29, "largest_move_of_an_atom_of_the_slab_Å": 0.32}}, "least_energy_of_a_particle_that_could_give_the_kick": {"about": "By the kinematics of one elastic head-on collision, from the r²SCAN threshold. They hold only for one direct hit from behind the atom, as by an electron that has crossed a thin foil, and aren't thresholds for a plasma's ions.", "an_ion_eV": {"He": 12.8, "Ne": 5.04, "Ar": 4.68, "Kr": 5.58, "Xe": 6.96}, "an_electron_keV": 70.5}, "tests_of_the_method": {"The frozen removal energy in r²SCAN on a shifted 2×2 mesh": {"eV": 4.51, "difference_eV": 0.15, "difference_%": 3.5}}, "structure": {"about": "In Å, with atoms counted from 0.", "cell": [[11.006, 0.0, 0.0], [-5.503, 9.531, 0.0], [0.0, 0.0, 25.5]], "symbols": ["N", "N", "N", "N", "N", "N", "N", "N", "N", "N", "N", "N", "Ga", "Ga", "Ga", "Ga", "Ga", "Ga", "Ga", "Ga", "Ga", "Ga", "Ga", "Ga", "N", "N", "N", "N", "N", "N", "N", "N", "N", "N", "N", "N", "Ga", "Ga", "Ga", "Ga", "Ga", "Ga", "Ga", "Ga", "Ga", "Ga", "Ga", "Ga", "N", "N", "N", "N", "N", "N", "N", "N", "N", "N", "N", "N", "Ga", "Ga", "Ga", "Ga", "Ga", "Ga", "Ga", "Ga", "Ga", "Ga", "Ga", "Ga", "N", "N", "N", "N", "N", "N", "N", "N", "N", "N", "N", "N", "Ga", "Ga", "Ga", "Ga", "Ga", "Ga", "Ga", "Ga", "Ga", "Ga", "Ga", "Ga", "H", "H", "H", "H", "H", "H", "H", "H", "H", "Cl", "Cl", "Cl", "Cl", "Cl", "Cl", "Cl", "Cl", "Cl"], "positions": [[-0.917, 4.766, 2.954], [-0.921, 7.943, 3.02], [-3.667, 9.528, 3.02], [1.836, 3.18, 3.02], [1.836, 6.351, 3.02], [4.586, 1.588, 2.954], [4.582, 4.766, 3.02], [4.586, 7.943, 2.954], [7.339, 0.003, 3.02], [7.339, 3.174, 3.02], [-3.667, 6.357, 3.02], [10.085, 1.588, 3.02], [-1.795, 6.286, 3.603], [3.708, 0.068, 3.603], [0.917, 1.588, 3.639], [0.838, 4.766, 3.603], [0.917, 7.943, 3.639], [3.708, 3.109, 3.603], [3.708, 6.422, 3.603], [3.708, 9.463, 3.603], [6.341, 1.588, 3.603], [6.42, 4.766, 3.639], [6.341, 7.943, 3.603], [-1.795, 3.245, 3.603], [-1.834, 6.354, 5.56], [3.668, 0.0, 5.56], [0.917, 1.588, 5.56], [0.917, 4.766, 5.56], [0.917, 7.943, 5.56], [3.668, 3.177, 5.56], [3.668, 6.354, 5.56], [9.171, 0.0, 5.56], [6.42, 1.588, 5.56], [6.42, 4.766, 5.56], [-4.586, 7.943, 5.56], [-1.834, 3.177, 5.56], [-0.917, 4.766, 6.198], [-0.917, 7.943, 6.198], [1.834, 0.0, 6.198], [1.834, 3.177, 6.198], [1.834, 6.354, 6.198], [4.586, 1.588, 6.198], [4.586, 4.766, 6.198], [4.586, 7.943, 6.198], [7.337, 0.0, 6.198], [7.337, 3.177, 6.198], [-3.668, 6.354, 6.198], [-0.917, 1.588, 6.198], [-0.906, 4.761, 8.156], [-0.919, 7.911, 8.138], [1.844, 0.002, 8.154], [1.827, 3.185, 8.154], [1.863, 6.369, 8.138], [4.575, 1.582, 8.156], [4.592, 4.734, 8.159], [4.584, 7.955, 8.156], [7.31, 0.018, 8.138], [7.361, 3.2, 8.159], [7.305, 6.365, 8.159], [10.085, 1.579, 8.154], [-1.862, 6.328, 8.787], [-1.818, 9.502, 8.791], [0.917, 1.589, 8.795], [0.933, 4.795, 8.791], [0.917, 7.943, 8.764], [3.654, 3.156, 8.829], [3.705, 6.343, 8.786], [9.137, 0.0, 8.791], [6.41, 1.627, 8.787], [6.419, 4.766, 8.833], [6.408, 7.966, 8.83], [-1.809, 3.175, 8.83], [-1.901, 6.287, 10.726], [-1.79, 9.431, 10.747], [0.916, 1.589, 10.732], [0.98, 4.856, 10.747], [0.916, 7.944, 10.7], [3.621, 3.109, 10.817], [3.758, 6.331, 10.725], [9.06, 0.012, 10.747], [6.392, 1.68, 10.726], [6.418, 4.766, 10.797], [6.381, 8.017, 10.818], [-1.753, 3.172, 10.818], [-0.836, 4.794, 11.449], [-0.894, 7.822, 11.356], [1.873, 0.048, 11.426], [1.772, 3.189, 11.425], [1.925, 6.437, 11.355], [4.566, 1.503, 11.449], [4.584, 4.711, 11.437], [4.518, 8.001, 11.449], [7.218, 0.041, 11.356], [7.383, 3.206, 11.438], [7.286, 6.381, 11.438], [10.109, 1.531, 11.426], [-0.906, 7.943, 2.0], [1.829, 0.01, 2.0], [1.829, 3.168, 2.0], [1.829, 6.364, 2.0], [4.597, 4.766, 2.0], [1.829, 9.522, 2.0], [7.332, 3.186, 2.0], [7.332, 6.345, 2.0], [-0.906, 1.588, 2.0], [-0.54, 6.61, 13.284], [2.756, 0.951, 13.331], [0.553, 3.503, 13.332], [2.805, 7.35, 13.283], [4.392, 4.319, 13.572], [5.994, 0.341, 13.285], [7.82, 3.236, 13.572], [7.047, 6.747, 13.572], [10.448, 0.322, 13.333]], "held_atoms": [0, 1, 2, 3, 4, 5, 6, 7, 8, 9, 10, 11, 12, 13, 14, 15, 16, 17, 18, 19, 20, 21, 22, 23, 24, 25, 26, 27, 28, 29, 30, 31, 32, 33, 34, 35, 36, 37, 38, 39, 40, 41, 42, 43, 44, 45, 46, 47, 96, 97, 98, 99, 100, 101, 102, 103, 104], "kicked_atoms": [106], "direction_of_the_kick": [0, 0, 1], "moves_of_over_0.2_Å_by_the_end_of_the_trial_at_4.682_eV": {"N 73": [-0.06, 0.05, 0.23], "Cl 106": [-0.06, -0.25, 3.21], "Cl 110": [-0.28, 0.15, 0.02], "Cl 113": [0.24, -0.05, 0.01]}}, "notes_on_the_results": {"doubts": ["At 4.438 eV much binding remained where the trajectory stopped, 0.82 eV (19% of the kick). That usually means that the fragment still shares charge with the slab, which r²SCAN exaggerates. Any further loss to the slab is neglected.", "At 4.682 eV much binding remained where the trajectory stopped, 0.79 eV (17% of the kick). That usually means that the fragment still shares charge with the slab, which r²SCAN exaggerates. Any further loss to the slab is neglected."]}, "run_times": ["r²SCAN relaxation in VASP (114 atoms): 942 s on 32 vCPUs (AMD EPYC).", "single point in VASP (r²SCAN), 8 runs (113 to 114 atoms): 73 to 1,062 s each on 32 vCPUs (AMD EPYC, Intel Xeon).", "single points of a free atom or molecule in VASP, in several spin states (r²SCAN) (1 atoms): 31 s on 16 vCPUs (AMD EPYC).", "a leg of a r²SCAN trajectory in VASP, 8 runs (114 atoms): 1,057 to 5,689 s each on 32 vCPUs (AMD EPYC, Intel Xeon).", "single points in VASP (r²SCAN, r²SCAN+rVV10, PBEsol, RPBE), 2 runs (113 to 114 atoms): 321 to 660 s each on 32 vCPUs (AMD EPYC).", "single points of a free atom or molecule in VASP, in several spin states (r²SCAN, r²SCAN+rVV10, PBEsol, RPBE) (1 atoms): 41 s on 16 vCPUs (AMD EPYC).", "r²SCAN single point in VASP, with Bader's charges by critic2 (114 atoms): 135 s on 32 vCPUs (AMD EPYC).", "single points in VASP (r²SCAN, HSE06), 2 runs (113 to 114 atoms): 995 to 1,757 s each on 32 vCPUs (AMD EPYC, Intel Xeon).", "single points of a free atom or molecule in VASP, in several spin states (r²SCAN, HSE06) (1 atoms): 42 s on 16 vCPUs (Intel Xeon)."]}